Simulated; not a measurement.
{"material": "amorphous Si₀.₉Y₀.₁O₁.₉₅ on 4H-SiC", "family": "amorphous insulators on GaN and silicon carbide", "design": {"channel": "4H-SiC", "host": "Si", "guest": "Y", "share": 0.1, "nitrogen": 0}, "what": "one cell of amorphous Si₀.₉Y₀.₁O₁.₉₅", "formula": "Y4O76Si35", "method": "Quenched from the melt with the learned potential PET-MAD, which also gave the vibrations, and relaxed with its cell in r²SCAN (our DFT code). The gap with vibrations is from one snapshot, so its difference from the gap at rest is noisy. A gap is at Γ. It passes over one filled level for every 20 anions, and up to as many empty ones that are spread over fewer than ten atoms. The optical permittivity is from r²SCAN in VASP.", "check_against_measurements": {"summary": "Barriers for holes were compared with 18 photoemission values from three groups, mostly of simple oxides on GaN. A change of insulator within one group's values was 0.63 eV off, against 1.03 eV for predicting no change, but among the metal oxides alone it was hardly better than predicting no change. Barriers for electrons failed the same check (1.6 eV off, no better than no change), and oxynitrides, the interface's own dipole and the other properties are unchecked.", "properties": {"barrier for holes": {"bar": "missed, with an error in a change of 0.63 eV, where 0.5 was allowed and predicting no change gives 1.03", "least_change_taken_as_resolved": "0.65 eV"}}, "failed": {"barrier for electrons": "an error in a change of 1.63 eV, against a bar of 0.50 and 1.60 for predicting no change"}}, "known_limit": "Against 12 measured cases on GaN and SiC, ten of this method's conduction edges were within about 0.8 eV, as often high as low. MgO's was about 3 eV too low, and that of an oxide of Al and Ti 1.5 eV too high. So a change in the barrier for electrons between insulators was no better than predicting none.", "caveats": ["By our own rule, a cell is partly crystallised if its cations' strongest Bragg peak is over half a perfect crystal's. Glassy ones have 0.15 to 0.4 of it, and some lie between.", "The hybrid's gaps of these glasses can miss those of real films by about 2 eV either way. Silica's is 9.9 eV against a measured 8.9 (Afanas'ev and Stesmans, 2000), and MgO's barriers on GaN are 2.3 eV for holes and 0.1 for electrons, against a measured 1.2 and 2.8 (Supardan and colleagues, 2019)."], "quench_ps": 13.8, "partly_crystallised": false, "density_g_cm3": 2.407, "optical_permittivity_zz": 2.242, "gap_ev": {"r2scan": 5.986, "hse06": 6.467, "dielectric_dependent_pbe0": 9.235, "dielectric_dependent_pbe0_with_vibrations": 9.862}, "cations": {"Si": {"anions_around": 4.0, "median_bond_angstrom": 1.619}, "Y": {"anions_around": 6.0, "median_bond_angstrom": 2.312}}, "largest_force_left_ev_angstrom": 0.039, "structure_from_learned_potential": {"lattice_angstrom": [[12.032, 0.0, 0.0], [0.0, 12.032, 0.0], [0.0, 0.0, 12.032]], "sites_fractional": [["O", 0.3273, 0.3166, 0.3467], ["O", 0.1184, 0.3326, 0.1205], ["O", 0.7556, 0.4858, 0.4709], ["O", 0.1436, 0.6308, 0.3442], ["Si", 0.2669, 0.6763, 0.3675], ["O", 0.5362, 0.4997, 0.5072], ["O", 0.7614, 0.0096, 0.775], ["Si", 0.0125, 0.9228, 0.4445], ["Si", 0.0199, 0.425, 0.1162], ["Si", 0.3505, 0.079, 0.0593], ["O", 0.2022, 0.802, 0.9223], ["Si", 0.8147, 0.8931, 0.8096], ["Si", 0.6862, 0.6658, 0.2654], ["O", 0.6475, 0.9765, 0.9798], ["Si", 0.8975, 0.4262, 0.9649], ["O", 0.3473, 0.106, 0.3871], ["Si", 0.6202, 0.3242, 0.7473], ["Y", 0.7719, 0.8389, 0.0771], ["Si", 0.226, 0.2864, 0.0537], ["Si", 0.6161, 0.4264, 0.2052], ["O", 0.4925, 0.3949, 0.2398], ["O", 0.892, 0.1754, 0.721], ["O", 0.8961, 0.9105, 0.9187], ["O", 0.5528, 0.1592, 0.2989], ["Si", 0.6622, 0.4795, 0.9512], ["Si", 0.2489, 0.6766, 0.9161], ["O", 0.8972, 0.3666, 0.0895], ["O", 0.7498, 0.0901, 0.5727], ["O", 0.6405, 0.5387, 0.2718], ["O", 0.9657, 0.8121, 0.506], ["O", 0.5822, 0.5831, 0.9198], ["Si", 0.9534, 0.2144, 0.8348], ["O", 0.0162, 0.5072, 0.2194], ["O", 0.3435, 0.9233, 0.5894], ["O", 0.2383, 0.62, 0.0383], ["O", 0.6668, 0.948, 0.1992], ["Si", 0.3832, 0.3171, 0.6509], ["Si", 0.493, 0.6671, 0.9746], ["O", 0.2267, 0.3359, 0.9292], ["O", 0.673, 0.3982, 0.6489], ["O", 0.8672, 0.8393, 0.7016], ["O", 0.6734, 0.2015, 0.7459], ["O", 0.7877, 0.6697, 0.353], ["O", 0.5189, 0.8959, 0.799], ["Si", 0.9709, 0.0111, 0.9775], ["O", 0.2588, 0.7916, 0.434], ["O", 0.173, 0.5793, 0.5844], ["O", 0.5482, 0.7883, 0.9909], ["O", 0.2359, 0.1508, 0.0579], ["O", 0.1054, 0.4166, 0.3978], ["O", 0.4567, 0.1259, 0.9953], ["Y", 0.5951, 0.0946, 0.0984], ["Si", 0.3609, 0.381, 0.236], ["O", 0.0986, 0.9895, 0.9444], ["O", 0.4138, 0.0557, 0.1824], ["O", 0.6061, 0.7662, 0.3136], ["O", 0.488, 0.3201, 0.7323], ["O", 0.9194, 0.0202, 0.457], ["O", 0.7935, 0.5094, 0.9442], ["O", 0.1974, 0.2359, 0.5051], ["Si", 0.1855, 0.9057, 0.0052], ["Si", 0.6586, 0.2348, 0.3469], ["O", 0.446, 0.6173, 0.0899], ["Si", 0.0581, 0.5269, 0.3479], ["O", 0.1288, 0.9483, 0.5083], ["O", 0.9533, 0.9951, 0.1108], ["O", 0.4093, 0.2414, 0.5433], ["O", 0.3145, 0.7057, 0.2416], ["O", 0.1957, 0.6272, 0.8043], ["O", 0.1028, 0.4052, 0.7425], ["O", 0.1329, 0.8707, 0.1238], ["O", 0.3085, 0.9578, 0.0181], ["O", 0.9562, 0.5642, 0.4287], ["Si", 0.5979, 0.8787, 0.9007], ["Si", 0.6469, 0.4263, 0.5197], ["Si", 0.1724, 0.3139, 0.8061], ["Si", 0.3224, 0.6121, 0.1464], ["O", 0.0321, 0.9105, 0.312], ["O", 0.0866, 0.2086, 0.8251], ["Si", 0.8309, 0.5959, 0.4556], ["Si", 0.9207, 0.7493, 0.6165], ["O", 0.6423, 0.3773, 0.8678], ["Si", 0.7882, 0.0462, 0.4518], ["O", 0.9008, 0.3336, 0.8681], ["Si", 0.4491, 0.0676, 0.3137], ["O", 0.0161, 0.4888, 0.9925], ["O", 0.9217, 0.793, 0.1584], ["O", 0.3499, 0.4407, 0.599], ["Si", 0.2334, 0.8686, 0.5413], ["Y", 0.3965, 0.8033, 0.7086], ["O", 0.6305, 0.3081, 0.4539], ["Si", 0.4153, 0.5517, 0.5431], ["O", 0.7109, 0.6901, 0.1381], ["O", 0.7185, 0.8162, 0.8668], ["O", 0.632, 0.4342, 0.0732], ["O", 0.8266, 0.6641, 0.5727], ["O", 0.7171, 0.9377, 0.4134], ["O", 0.3384, 0.3155, 0.1209], ["O", 0.0138, 0.688, 0.6903], ["Si", 0.77, 0.1208, 0.7008], ["O", 0.431, 0.6517, 0.6282], ["O", 0.2994, 0.4983, 0.2132], ["O", 0.3854, 0.686, 0.8897], ["Si", 0.3125, 0.2239, 0.4466], ["Si", 0.0107, 0.8865, 0.1819], ["Si", 0.6258, 0.899, 0.32], ["O", 0.2049, 0.7854, 0.6523], ["O", 0.5061, 0.9539, 0.3526], ["O", 0.3519, 0.5897, 0.4292], ["Y", 0.1501, 0.4012, 0.5667], ["O", 0.6883, 0.3152, 0.2418], ["O", 0.2766, 0.2802, 0.724], ["O", 0.7594, 0.1481, 0.3659], ["O", 0.9211, 0.1268, 0.9345], ["Si", 0.1459, 0.6624, 0.6803]]}, "structure_after_r2scan": {"lattice_angstrom": [[12.252, 0.197, -0.131], [0.197, 12.152, 0.066], [-0.131, 0.066, 11.84]], "sites_fractional": [["O", 0.3554, 0.3252, 0.3521], ["O", 0.1139, 0.3325, 0.1247], ["O", 0.7514, 0.487, 0.4825], ["O", 0.1319, 0.6329, 0.3361], ["Si", 0.2537, 0.6734, 0.3644], ["O", 0.5293, 0.4942, 0.5008], ["O", 0.7595, 0.0111, 0.7755], ["Si", 0.009, 0.9254, 0.449], ["Si", 0.0152, 0.424, 0.1098], ["Si", 0.3376, 0.0673, 0.0731], ["O", 0.2054, 0.8013, 0.9253], ["Si", 0.8152, 0.8943, 0.8085], ["Si", 0.6826, 0.6647, 0.2708], ["O", 0.6402, 0.977, 0.9725], ["Si", 0.8991, 0.4256, 0.9508], ["O", 0.3613, 0.1151, 0.3961], ["Si", 0.6163, 0.3268, 0.7555], ["Y", 0.7608, 0.8364, 0.0777], ["Si", 0.2179, 0.2787, 0.0614], ["Si", 0.6211, 0.4333, 0.2061], ["O", 0.4998, 0.3898, 0.2095], ["O", 0.8838, 0.1728, 0.7134], ["O", 0.898, 0.9125, 0.9172], ["O", 0.5574, 0.1654, 0.2992], ["Si", 0.6693, 0.4842, 0.9496], ["Si", 0.2573, 0.6791, 0.9132], ["O", 0.8975, 0.3662, 0.0779], ["O", 0.7387, 0.0888, 0.5712], ["O", 0.6274, 0.5438, 0.2794], ["O", 0.9659, 0.8129, 0.5056], ["O", 0.5835, 0.5853, 0.9182], ["Si", 0.9541, 0.2124, 0.8228], ["O", 0.0067, 0.5091, 0.2109], ["O", 0.3414, 0.9175, 0.5762], ["O", 0.2499, 0.6158, 0.0332], ["O", 0.6575, 0.9461, 0.1967], ["Si", 0.3842, 0.3194, 0.6612], ["Si", 0.4975, 0.6717, 0.9737], ["O", 0.2143, 0.3194, 0.9319], ["O", 0.6625, 0.4034, 0.657], ["O", 0.8617, 0.8383, 0.6982], ["O", 0.67, 0.2041, 0.7474], ["O", 0.789, 0.6582, 0.3535], ["O", 0.525, 0.8922, 0.7837], ["Si", 0.9714, 0.0107, 0.9753], ["O", 0.2422, 0.788, 0.4298], ["O", 0.1676, 0.5869, 0.5799], ["O", 0.5528, 0.7904, 0.9844], ["O", 0.2271, 0.1446, 0.0753], ["O", 0.1218, 0.4204, 0.3824], ["O", 0.4334, 0.1038, 0.9929], ["Y", 0.5778, 0.0882, 0.0903], ["Si", 0.372, 0.38, 0.2308], ["O", 0.0978, 0.985, 0.9477], ["O", 0.4161, 0.0564, 0.1922], ["O", 0.6118, 0.7694, 0.3236], ["O", 0.4854, 0.3261, 0.7484], ["O", 0.9179, 0.0231, 0.4686], ["O", 0.7959, 0.5104, 0.9256], ["O", 0.2147, 0.2497, 0.5036], ["Si", 0.1776, 0.8961, 0.0152], ["Si", 0.6619, 0.2382, 0.3492], ["O", 0.4522, 0.6291, 0.0932], ["Si", 0.0558, 0.5254, 0.3389], ["O", 0.124, 0.9491, 0.5131], ["O", 0.9533, 0.9997, 0.1103], ["O", 0.4212, 0.2453, 0.5553], ["O", 0.3062, 0.704, 0.2406], ["O", 0.2044, 0.6275, 0.8024], ["O", 0.1078, 0.4049, 0.7368], ["O", 0.1144, 0.853, 0.1244], ["O", 0.294, 0.9454, 0.0511], ["O", 0.9551, 0.5425, 0.4278], ["Si", 0.5997, 0.8785, 0.8917], ["Si", 0.6434, 0.4269, 0.523], ["Si", 0.1704, 0.3069, 0.8015], ["Si", 0.3305, 0.6138, 0.1454], ["O", 0.0263, 0.9174, 0.3148], ["O", 0.0839, 0.2051, 0.8045], ["Si", 0.8345, 0.5857, 0.4593], ["Si", 0.9241, 0.7504, 0.6173], ["O", 0.6435, 0.375, 0.8786], ["Si", 0.7884, 0.0466, 0.4534], ["O", 0.9053, 0.3334, 0.8542], ["Si", 0.4598, 0.0743, 0.3223], ["O", 0.0138, 0.4858, 0.9829], ["O", 0.9058, 0.8037, 0.1697], ["O", 0.3493, 0.442, 0.6039], ["Si", 0.2292, 0.8667, 0.5378], ["Y", 0.4032, 0.8015, 0.6975], ["O", 0.6357, 0.3075, 0.4606], ["Si", 0.4116, 0.5476, 0.5408], ["O", 0.7046, 0.6901, 0.1416], ["O", 0.7229, 0.8188, 0.8672], ["O", 0.657, 0.4515, 0.0792], ["O", 0.8417, 0.6579, 0.5743], ["O", 0.7292, 0.9364, 0.4102], ["O", 0.3305, 0.3086, 0.1255], ["O", 0.0213, 0.6996, 0.6972], ["Si", 0.7634, 0.1218, 0.6999], ["O", 0.431, 0.6469, 0.6244], ["O", 0.3143, 0.4993, 0.2105], ["O", 0.3901, 0.6923, 0.8868], ["Si", 0.3299, 0.2341, 0.4516], ["Si", 0.9998, 0.8884, 0.1849], ["Si", 0.6311, 0.9005, 0.3237], ["O", 0.2102, 0.7861, 0.6528], ["O", 0.5192, 0.9621, 0.3662], ["O", 0.339, 0.586, 0.4293], ["Y", 0.1547, 0.4107, 0.5592], ["O", 0.6936, 0.3251, 0.2516], ["O", 0.2811, 0.2773, 0.7299], ["O", 0.7608, 0.1479, 0.3648], ["O", 0.9284, 0.1281, 0.9271], ["Si", 0.1496, 0.6679, 0.68]]}, "run_times": ["r²SCAN and HSE06 on the channel's crystal in our DFT code (8 atoms): 8 s on 16 vCPUs (Intel Xeon).", "melt, quench and vibrations of the glass with PET-MAD, 6 runs (115 atoms): 2,351 to 2,452 s each on 4 vCPUs (AMD EPYC).", "r²SCAN relaxation of the glass in our DFT code, 6 runs (115 atoms): 103 to 440 s each on 16 vCPUs (AMD EPYC).", "levels of the glass in our DFT code, once with HSE06 and twice with dielectric-dependent PBE0, 6 runs (115 atoms): 226 to 365 s each on 16 vCPUs (AMD EPYC).", "melt and quench of the insulator on the channel with PET-MAD, 10 runs (286 atoms): 726 to 3,423 s each on 16 vCPUs (AMD EPYC, Intel Xeon).", "r²SCAN relaxation of the stack in our DFT code, 10 runs (382 atoms): 170 to 627 s each on 16 vCPUs (AMD EPYC, Intel Xeon)."]}